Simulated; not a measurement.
{"formula": "MoFe5", "space_group": "F-43m", "property": "magnetic moments under pressure", "method": {"name": "r²SCAN, from cells of slightly less and more volume with the shape and atoms relaxed, at 0 K", "program": "dft", "known_error": "In our tests of r²SCAN on three strongly magnetic metals, the net moment's fall with pressure was within 12% of the measured one in two of them, but three times too small in YFe₂, and in 29 crystals whose d ln m/d ln V was 1 or more, another meta-GGA found no magnetic order in half, and typically differed by a factor of two in the rest."}, "notes": ["The remaining notes are on the crystal's structure and ground state.", "r²SCAN puts the magnetic metals Cr, Fe and Co too low in energy beside many of their compounds, so one that has been made can seem unstable, most of all where that element is among its competing phases.", "r²SCAN can give a metal moments that are too large, or that the real one lacks, and can choose the wrong order."], "values": {"log_moment_slope_with_log_volume": 1.22, "hydrostatic_bulk_modulus_GPa": 150}, "structure": {"cell": {"a": 6.693}, "sites": [["Mo", "4a", 0, 0, 0], ["Fe", "4c", 0.25, 0.25, 0.25], ["Fe", "16e", 0.6249, 0.6249, 0.6249]], "relaxed_in": "r²SCAN", "starting_structure": "a calculated one from the Alexandria database"}, "ground_state": {"method": "r²SCAN", "program": "dft", "energy_above_hull_meV_per_atom": 173, "magnetic_order": "ferrimagnetic"}, "notes_on_the_results": {"notes": ["With 2% less and more volume (steps of 0.02 in ln V), and the shape and atoms relaxed, in the same magnetic order, the pressure changes by +3.03 and −2.99 GPa, which is a bulk modulus of 150 GPa.", "The integral of the spin density's size, which is 2.51 μB per atom, changes by −2.63% when squeezed and by +2.25% when stretched, so d ln m/d ln V is 1.22. The net moment changes by −0.387 and +0.307 μB per formula unit."]}, "run_times": {"this_property": ["r²SCAN relaxation in a fixed cell, 3 runs (6 atoms, 11×11×11 k-mesh, spin-polarised): from 12 s to 14 s (both of those: 3 steps) on 16 vCPUs (Intel Xeon), summing to 39 s."]}}